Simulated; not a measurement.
{"film": "hydrogenated amorphous carbon (a-C:H) with 36% H", "guest": "Ag", "method": "Plane-wave PAW DFT in our DFT code, at Γ, in fixed periodic cells with one added atom of the guest. Many starts were proposed by a learned potential, and r²SCAN found every structure here, with a cutoff of 330 eV, coarse grids and a held total spin. Energies are single points at those structures, with a free spin and the program's search for lower electronic states, in r²SCAN, r²SCAN+rVV10 and PBEsol at 570 eV, and in HSE06 and DD-PBE0 at 510 eV. (The cutoffs are smooth, and the program's warnings quote their upper ends, 10% higher.) Another method may prefer another site, spin or path than r²SCAN's. DD-PBE0 is PBE0 with 1/ε∞ of exact exchange, here 0.27. A full shell with a wide gap was tested for a magnetic state only in r²SCAN. There is no spin–orbit coupling, and no thermal or zero-point term. A cell's highest filled and lowest empty Kohn–Sham levels are given where they lie at the guest, shifted for its images, which can put them outside the gap.", "cells": "The film is modelled by 5 periodic cells, with no surface, which were chosen from 12 for a low energy and a wide gap. Each was built from chosen groups, with no dangling bond, by Wooten, Winer and Weaire's bond switching on our own rough springs, at a chosen 1.75 g/cm³, so its chemistry is assumed, and a deposited film has more defects. The learned potential PET-MAD-S 1.6 then relaxed each, with or without a brief anneal, and kept whichever of 20 or more local disturbances lowered it, and r²SCAN+rVV10 relaxed it to zero stress. This record uses 2 of them.", "check_against_measurements": "We found no measured energy of solution or charge level to check these against. Ten ions' bonds in silica, two silicate glasses and As₂Se₃ were a mean of 3.7% from those in X-ray absorption, and mostly too long, which missed our mark of 3%. The measured ions have compensating charges nearby, which these lack, and six are in a glass of another composition.", "known_errors": "Cells scatter by a median 0.14 eV, and in 10 trials another seed's first search moved the stablest energy by a mean of 0.15 eV (each about 6% of a typical one), and at worst by 0.65 eV. In cells four times as large, 9 energies at charge +1 moved by a mean of 0.02 eV (about 1%), 16 at +2 by 0.10 eV (2%), and 10 at higher charges by 0.25 eV (5%), and at worst by 0.53 eV. About a tenth of charged sites have a potential that is centred away from the guest, and can be further off. VASP's r²SCAN, at the same structures, differed from 21 energies of solution by a mean of 0.04 eV (1.5%). A search twice as hard found a site over 0.1 eV lower for 16 of 81 charges, and ended that much higher for 3. Real films have rarer and deeper sites, and other defects, than a few small cells do, and their density may differ.", "film_alone": {"atoms_in_a_cell": {"C": 96, "H": 54}, "density_g_per_cm3": 1.75, "r²SCAN_permittivity_at_Γ_as_a_median_of_three_cells": {"static": 3.82, "optical": 3.73}, "gap_at_Γ_eV": {"r²SCAN": 2.42, "r²SCAN+rVV10": 2.41, "PBEsol": 2.22, "HSE06": 3.15, "DD-PBE0": 4.03}}, "definitions": "An energy of solution is that of moving one atom from its own crystal (fcc Ag, relaxed in each semilocal method on a dense mesh), or from the vacuum, to the lowest site found in a cell. Any electrons go to or from the middle of that method's gap. A real contact sets another Fermi level, and each eV higher adds the charge × 1 eV, so a negative energy needn't mean that the metal dissolves. A charge is the whole cell's, and needn't be the guest's oxidation state. Its images are corrected by Kumagai and Oba's scheme. Charges from −1 to +2 were tried. A learned potential relaxed over 100 starts in a cell, in its voids and its bonds, and at each charge r²SCAN relaxed the lowest few and some others. The guest replaces no atom, so a slow reaction with the film could end lower. A charge has values only if r²SCAN leaves no loose electron, hole or spin in the film in at least half of the cells, though the film's own bonds may take up or give a pair of electrons. A level under 0 or over the gap lies in a band. Two of the film's atoms count as bonded up to 0.33 Å over their covalent radii's sum, unless both are Si, Ge, B or P and they share two or more N, O or C neighbours. A bond is listed as broken or made only if their distance also changes by over 0.5 Å, and a metal's contacts with metals, Si or Ge aren't listed.", "stablest_charge_at_mid-gap": {"r²SCAN": "0", "r²SCAN+rVV10": "0", "PBEsol": "+1", "HSE06": "0", "DD-PBE0": "0"}, "its_mean_energy_of_solution_eV": {"from_its_crystal": {"r²SCAN": 2.1, "r²SCAN+rVV10": 2.02, "PBEsol": 2.26}, "from_the_free_atom": {"r²SCAN": -0.78, "r²SCAN+rVV10": -1.16, "PBEsol": -0.83, "HSE06": -0.07, "DD-PBE0": -0.07}}, "references'_moments_μB": {"the_free_atom": 1.0}, "mean_charge_levels_over_the_valence_edge_eV": {"r²SCAN": {"+1/0": 1.0}, "r²SCAN+rVV10": {"+1/0": 1.02, "0/−1": 2.02}, "PBEsol": {"+1/0": 1.19, "0/−1": 1.76}, "HSE06": {"+1/0": 1.54, "0/−1": 2.38}, "DD-PBE0": {"+1/0": 1.99, "0/−1": 2.82}}, "methods_agree_on": {"the_stablest_charge": false, "the_sign_from_its_crystal": true, "the_sign_from_the_free_atom": true}, "by_charge": {"−1": {"mean_from_its_crystal_eV": {"r²SCAN+rVV10": 2.83, "PBEsol": 3.0}, "mean_from_the_free_atom_eV": {"r²SCAN+rVV10": -0.34, "PBEsol": -0.09, "HSE06": 0.73, "DD-PBE0": 0.74}, "r²SCAN_lowest_sites": {"cell 1": {"charge_correction_in_that_eV": 0.52, "film's_bonds_changed": {"broken": {"C–H": 1}}, "neighbours_Å": "H 1.66, H 2.21, C 2.22, H 2.32", "guest's_Bader_charge_e": 0.17, "cell's_moment_μB": 0, "highest_filled_level": {"over_the_film's_valence_edge_eV": 1.84, "share_on_the_guest": 0.23}}, "cell 2": {"from_its_crystal_eV": 2.48, "charge_correction_in_that_eV": 0.51, "film's_bonds_changed": {"broken": {"C–H": 1}}, "neighbours_Å": "H 1.65, C 2.35, C 2.49", "guest's_Bader_charge_e": 0.19, "cell's_moment_μB": 0}}}, "0": {"mean_from_its_crystal_eV": {"r²SCAN": 2.1, "r²SCAN+rVV10": 2.02, "PBEsol": 2.35}, "mean_from_the_free_atom_eV": {"r²SCAN": -0.78, "r²SCAN+rVV10": -1.16, "PBEsol": -0.74, "HSE06": -0.07, "DD-PBE0": -0.07}, "r²SCAN_lowest_sites": {"cell 1": {"from_its_crystal_eV": 2.18, "film's_bonds_changed": {"broken": {"C–C": 1}}, "neighbours_Å": "C 2.12, H 2.34, C 2.45, C 2.49", "guest's_Bader_charge_e": 0.32, "cell's_moment_μB": 1.0, "guest's_Hirshfeld_moment_μB": 0.03}, "cell 2": {"from_its_crystal_eV": 2.01, "film's_bonds_changed": {"broken": {"C–H": 1}}, "neighbours_Å": "H 1.64, C 2.50, C 2.60, C 2.72", "guest's_Bader_charge_e": 0.24, "cell's_moment_μB": 1.0}}}, "+1": {"mean_from_its_crystal_eV": {"r²SCAN": 2.3, "r²SCAN+rVV10": 2.2, "PBEsol": 2.26}, "mean_from_the_free_atom_eV": {"r²SCAN": -0.57, "r²SCAN+rVV10": -0.97, "PBEsol": -0.83, "HSE06": -0.03}, "r²SCAN_lowest_sites": {"cell 1": {"from_its_crystal_eV": 2.37, "charge_correction_in_that_eV": 0.41, "film's_bonds_changed": "none", "neighbours_Å": "C 2.34, H 2.34, C 2.37, C 2.37", "guest's_Bader_charge_e": 0.53, "cell's_moment_μB": 0, "atoms_within_3.6_Å_of_the_guest_xyz": "C 1.00 -0.02 -2.12; H -1.16 2.02 0.17; C -0.14 -1.70 1.65; C 0.68 -2.17 0.66; H 1.40 2.05 0.34; C 1.60 -1.18 -1.75; H -1.20 -1.92 1.59; H 1.54 0.92 -2.13; H 1.75 -2.05 0.84; H -1.76 -0.01 2.30; C -2.21 -0.65 -1.75; C -1.54 0.33 -2.57; C -0.22 -0.24 -3.02; C 0.33 -3.07 -0.53; C 0.73 -2.40 -1.96; C 0.44 -1.19 2.94; H 0.89 2.39 2.01; C -1.71 -1.88 -2.03; H 1.50 -0.96 2.73; H -2.81 1.14 1.29; C 1.25 2.86 1.09; C -1.19 3.14 0.11; C -3.26 -0.17 -0.89; C -0.45 -1.80 -2.87; H 0.42 0.95 3.26; H -0.20 2.50 -2.47"}, "cell 2": {"from_its_crystal_eV": 2.24, "charge_correction_in_that_eV": 0.4, "film's_bonds_changed": "none", "neighbours_Å": "H 1.96, H 2.29, C 2.30, C 2.30, C 2.37, C 2.46, C 2.81", "guest's_Bader_charge_e": 0.5, "cell's_moment_μB": 0, "atoms_within_3.6_Å_of_the_guest_xyz": "H -0.78 -0.86 1.58; H -2.13 -0.61 -0.58; C 0.98 1.22 -1.68; C 1.11 1.95 -0.50; C 0.19 -2.36 -0.11; C 1.33 -1.99 0.57; C 2.62 -0.40 -0.91; C 1.94 0.16 -2.10; C -1.00 -1.89 1.94; C -1.28 2.61 -0.73; H -0.69 -0.38 -2.90; C 2.98 0.50 0.02; C -0.98 -2.81 0.74; H 0.19 2.54 1.72; C 0.59 -2.67 -1.48; C 0.10 3.09 -0.31; C -0.07 1.68 -2.65; C -2.62 -1.57 -0.79; C 2.49 1.94 0.14; C -1.37 2.08 -1.95; H -2.87 0.03 1.37; C 2.52 -1.92 -0.41; H -1.92 0.22 2.81; C 1.49 -2.33 2.03; H -2.14 2.79 -0.09; C -0.60 0.54 -3.50"}}}}, "charges_with_no_value": {"+2": "In r²SCAN a hole lies in the film, or in a new bond between its anions, in most or all of the cells."}, "doubts": ["Some of these results are doubtful; see the notes after them."], "notes_on_the_results": {"doubts": ["At charge −1 in cell 1, the film ends 1.11 eV lower in r²SCAN once the guest is taken out again, and that gain isn't counted.", "At charge 0 in cell 2, in r²SCAN, r²SCAN+rVV10, PBEsol, HSE06 and DD-PBE0, much of the spin lies in the film, away from the guest.", "At charge 0 in cell 2, the program questions the state or energy in r²SCAN+rVV10, PBEsol, HSE06 and DD-PBE0 (unconfirmed_state)."]}, "run_times": ["the guest's starting places, by geometry alone, 2 runs: 17 s each on 4 vCPUs (AMD EPYC).", "relaxations with a learned potential, and not DFT, 16 runs (151 atoms): 5 to 33 s each on one shared H100.", "relaxations at each charge, in r²SCAN at the searches' cutoff, in our DFT code, 2 runs (151 atoms): 54 to 57 s each on one H100.", "single points in r²SCAN, then r²SCAN+rVV10, then PBEsol, with the search for lower states, in our DFT code, 8 runs (150 to 151 atoms): 64 to 368 s each on 8 vCPUs (AMD EPYC, AMD EPYC 9755).", "single points in HSE06, then DD-PBE0, with the search for lower states, in our DFT code, 2 runs (150 atoms): 14 s each on one H200.", "relaxations at each charge, in r²SCAN at the searches' cutoff, in our DFT code (151 atoms): 80 s on 4 vCPUs (AMD EPYC 9755).", "relaxations of the film with the guest taken out, in r²SCAN at the searches' cutoff, in our DFT code, 2 runs (150 atoms): 213 to 221 s each on 4 vCPUs (AMD EPYC 9755).", "single points in r²SCAN, with the search for lower states, in our DFT code, 2 runs (150 atoms): 58 to 225 s each on 8 vCPUs (AMD EPYC 9755).", "single points in HSE06, then DD-PBE0, with the search for lower states, in our DFT code, 6 runs (151 atoms): 13 to 51 s each on one H100.", "the free atom in r²SCAN, in our DFT code (1 atoms): 19 s on 8 vCPUs (AMD EPYC).", "the free atom in r²SCAN+rVV10, in our DFT code (1 atoms): 20 s on 8 vCPUs (AMD EPYC).", "the free atom in PBEsol, in our DFT code (1 atoms): 10 s on 8 vCPUs (AMD EPYC).", "the free atom in HSE06, in our DFT code (1 atoms): 25 s on 8 vCPUs (AMD EPYC).", "the free atom in DD-PBE0, in our DFT code (1 atoms): 36 s on 8 vCPUs (AMD EPYC 9755).", "the guest's own crystal, relaxed in r²SCAN, in our DFT code (1 atoms): 9 s on 8 vCPUs (AMD EPYC).", "the guest's own crystal, relaxed in r²SCAN+rVV10, in our DFT code (1 atoms): 10 s on 8 vCPUs (AMD EPYC).", "the guest's own crystal, relaxed in PBEsol, in our DFT code (1 atoms): 7 s on 8 vCPUs (AMD EPYC)."]}